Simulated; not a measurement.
{"formula": "LiGa3I4", "space_group": "I4/mmm", "property": "relaxed structure and formation energy", "method": {"name": "r²SCAN+rVV10", "program": "our DFT code"}, "notes": ["A learned potential took the relaxation's first steps, and DFT finished it. No distortion of lower symmetry was looked for, except any that an order of spins or orbitals brings, so the crystal may be unstable against one.", "The values with spin–orbit coupling rest on a further run, with no atom moved. All the others leave it out. In our tests on six compounds, our DFT code and VASP differed by 0.01 eV per atom on average in the coupling's effect on the formation energy.", "The hull is built from a list of measured and predicted phases of these elements, in the same method. Most of those were relaxed by a learned potential and then loosely by DFT, which in a few left the potential's cell as it was.", "A label such as Ga1 counts that element's sites, in the structure's order.", "The formation energy is relative to bcc Li, α-Ga and solid I₂.", "Our list of phases has no other structure of this formula, so none was compared.", "The gap of a halide in r²SCAN+rVV10 is typically 25 to 35% too narrow, by our tests."], "values": {"formation_energy_eV_per_atom": -0.527, "energy_above_hull_meV_per_atom": 117, "cohesive_energy_eV_per_atom": 2.59, "band_gap_eV": 1.35, "gap_is_direct": true, "least_direct_gap_eV": 1.35, "density_g_per_cm3": 4.59, "volume_Å3_per_atom": 32.71, "magnetic_order": "none", "formation_energy_with_spin_orbit_eV_per_atom": -0.514, "band_gap_with_spin_orbit_eV": 1.31, "least_direct_gap_with_spin_orbit_eV": 1.31, "dimensions_of_bonding": 3, "is_polar": false, "nearest_neighbours_Å": {"Li–I": 2.97, "Ga–I": 3.18}, "neighbours": {"Li": "6 I (2 at 2.97 and 4 at 3.21 Å) [LiI₆ octahedron]", "Ga1": "6 I (4 at 3.21 and 2 at 3.38 Å) [GaI₆ octahedron]", "Ga2": "6 I (2 at 3.18 and 4 at 3.21 Å) [GaI₆ octahedron, angles 86 to 94°]", "I1": "4 Ga (2 at 3.18 and 2 at 3.21 Å) and 2 Li at 3.21 Å", "I2": "1 Li at 2.97 Å and 5 Ga (4 at 3.21 and 1 at 3.38 Å)"}, "lowest_mixture_of_other_formulas": [{"formula": "LiGaI3", "space_group": "P2_1/m", "share_of_atoms": 0.625, "formation_energy_eV_per_atom": -0.88, "structure_is_from": "the Materials Project"}, {"formula": "GaI2", "space_group": "C2/m", "share_of_atoms": 0.188, "formation_energy_eV_per_atom": -0.499, "structure_is_by_analogy": true}, {"formula": "Ga", "share_of_atoms": 0.188}], "energy_above_that_mixture_meV_per_atom": 117}, "structure": {"cell": {"a": 6.417, "c": 12.709}, "sites": [["Li", "2a", 0, 0, 0], ["Ga", "2b", 0, 0, 0.5], ["Ga", "4d", 0, 0.5, 0.25], ["I", "4c", 0, 0.5, 0], ["I", "4e", 0, 0, 0.2341]], "relaxed_in": "r²SCAN+rVV10", "before_relaxation": {"source": "a calculated one from the Alexandria database", "space_group": "I4/mmm", "cell": {"a": 6.534, "c": 12.906}, "sites": [["Li", "2a", 0, 0, 0], ["Ga", "2b", 0, 0, 0.5], ["Ga", "4d", 0, 0.5, 0.25], ["I", "4c", 0, 0.5, 0], ["I", "4e", 0, 0, 0.2317]]}}, "notes_on_the_results": {"notes": ["Through its 6 I, Li shares edges with 12 Ga, and corners with 4 Li (Li–I–Li 180°) and 2 Ga. Through its 6 I, Ga1 shares edges with 4 Li and 8 Ga, and corners with 2 Li and 4 Ga (Ga–I–Ga 180°). Through its 6 I, Ga2 shares edges with 4 Li and 8 Ga, and corners with 6 Ga (Ga–I–Ga 173 to 180°).", "The GaI₂ in the mixture lies 15 meV per atom below a measured form, which is in space group R3c (COD 1537330).", "No moments survive from a start with parallel spins.", "The band gap is direct, at the zone-boundary point k = (0.5, 0.5, 0). Here k is in the reciprocal axes of the conventional cell."], "on_the_method": {"known_error": "On compounds with a large volume per atom in our tests, it missed measured formation enthalpies by 0.06 eV per atom and volumes by 1.7% on average. Its competing phases and elements may have used any of our builds. Put on one zero, their energies agreed within 0.13 meV per atom in nine of ten, but about one magnetic run in fifty ended in another state."}}, "run_times": {"relaxation_and_ground_state": ["The learned potential PET-MAD, first guess at the structure, which DFT may not use (8 atoms): 12 s on 4 vCPUs (AMD EPYC).", "Our DFT code, r²SCAN+rVV10 single point, 2 runs (8 atoms): 12 s (32 k-points, spin-polarised) and 13 s (3×3×3 k-mesh) on 4 vCPUs (Intel Xeon).", "Our DFT code, r²SCAN+rVV10 relaxation (8 atoms, 32 k-points, 5 steps): 15 s on 4 vCPUs (Intel Xeon).", "Our DFT code, r²SCAN+rVV10 relaxation (8 atoms, 147 k-points, 4 steps): 9 s on 16 vCPUs (Intel Xeon).", "Our DFT code, r²SCAN+rVV10 single point with band energies, 2 runs (8 atoms, 32 k-points): 13 s (bands at 19 k-points) and 28 s (bands at 40 k-points) on 4 vCPUs (Intel Xeon).", "Our DFT code, r²SCAN+rVV10+SOC single point with band energies (8 atoms, 3×3×3 k-mesh, bands at 8 k-points): 6 s on 16 vCPUs (Intel Xeon).", "Together these used 10 vCPU-minutes."]}}